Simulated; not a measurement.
{"formula": "C2H8Co2O8P2", "space_group": "P2_1/c", "property": "orbital make-up of the electronic states", "method": {"name": "r²SCAN+rVV10, with Löwdin's projections of the states", "program": "our DFT code", "known_error": "In our tests on 61 crystals, our DFT code and VASP agreed within 0.05 eV on a centre and 1 point on a share nine times in ten, but another choice of orbitals often changes a share by 10 to 60% of itself, and typically moves a centre by 0.1 eV, or by 0.3 for an early metal's d and 0.7 for a metal's p."}, "notes": ["Our DFT code projects the states on free atoms' orbitals, made orthogonal by Löwdin's method, and our own script averages over energy, so counts and shares are approximate.", "A shell's centre is the mean energy of the middle 80% of its filled states, over all its element's atoms, and its marks are the means around their 10% and 90% points. Its count includes its share of the bonds, so a formally empty shell has one too.", "What a shell has below the lowest energy that is counted, as in the 2s bands of N, O and F, is left out, so its count can be short.", "Energies are from the valence-band top, and states are counted down to −12 eV. A shell may have gaps between its marks, so its centre is a mean and needn't be a level. Weight in a distant band can pull a mark far out, and the centre too.", "The shares of the highest filled and the lowest empty state are means over any states that are degenerate with them. Those within 0.3 eV can differ, since a flatter band nearby can outweigh that state.", "The rest of the states lies in shells that aren't named, such as most elements' outer s, or in no orbital, as between the atoms. Most metals' empty p shells aren't projected on, so their neighbours' counts and shares take in part of that weight.", "The remaining notes are on the crystal's structure and ground state.", "Without a U, the gap in r²SCAN+rVV10 of a compound with moments on an open d shell can be several times too narrow.", "r²SCAN+rVV10 can choose the wrong magnetic order, or give one to a crystal that really has none."], "values": {"filled_shells": {"Co 3d": {"electrons_per_atom": 7.2, "centre_eV": -2.0, "lower_mark_eV": -5.3, "upper_mark_eV": -0.2}, "H 1s": {"electrons_per_atom": 0.5, "centre_eV": -6.98, "lower_mark_eV": -9.6, "upper_mark_eV": -4.1}, "C 2p": {"electrons_per_atom": 3.2, "centre_eV": -5.74, "lower_mark_eV": -8.4, "upper_mark_eV": -3.2}, "P 3p": {"electrons_per_atom": 1.2, "centre_eV": -6.7, "lower_mark_eV": -7.9, "upper_mark_eV": -3.8}, "O 2p": {"electrons_per_atom": 5.1, "centre_eV": -5.05, "lower_mark_eV": -8.6, "upper_mark_eV": -2.5}}, "shares_within_0.3_eV_of_the_valence_band_top_percent": {"Co 3d": 90, "O 2p": 9, "the rest": 1}, "shares_within_0.3_eV_of_the_conduction_band_bottom_percent": {"Co 3d": 94, "O 2p": 4, "the rest": 1}, "shares_of_the_highest_filled_state_percent": {"Co 3d": 83, "O 2p": 16, "the rest": 1}, "shares_of_the_lowest_empty_state_percent": {"Co 3d": 94, "O 2p": 3, "the rest": 2}}, "structure": {"cell": {"a": 5.633, "b": 4.733, "c": 15.357, "beta": 101.92}, "sites": [["Co", "4e", 0.2417, 0.1046, 0.2337], ["H", "4e", 0.0474, 0.5324, 0.1391], ["H", "4e", 0.233, 0.5532, 0.5054], ["H", "4e", 0.3234, 0.5343, 0.1392], ["H", "4e", 0.3515, 0.2759, 0.9818], ["C", "4e", 0.3734, 0.0475, 0.9762], ["P", "4e", 0.3108, 0.5356, 0.3597], ["O", "4e", 0.0682, 0.1125, 0.8166], ["O", "4e", 0.1829, 0.09, 0.6337], ["O", "4e", 0.3059, 0.6481, 0.8469], ["O", "4e", 0.4943, 0.6138, 0.6829]], "relaxed_in": "r²SCAN+rVV10", "starting_structure": "a measured one from the Crystallography Open Database"}, "ground_state": {"method": "r²SCAN+rVV10", "program": "our DFT code", "energy_above_hull_meV_per_atom": 43, "magnetic_order": "antiferromagnetic"}, "run_times": {"this_property": ["Our DFT code, r²SCAN+rVV10 single point with density of states (44 atoms, 90 k-points, 480-point k-mesh for the density of states, spin-polarised): 4.7 min on 16 vCPUs (AMD EPYC)."]}}